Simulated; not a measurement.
{"formula": "NaCa2NpO6", "space_group": "R3", "property": "refractive index and optical absorption", "method": {"name": "r²SCAN by independent particles, moved to HSE06's gap, without excitons, local fields, phonons or spin–orbit coupling", "program": "dft", "known_error": "In our tests on 54 crystals with direct gaps over 1.2 eV, it missed the refractive index measured below the gap by 3% on average, while Abbe numbers were about a quarter too high, and absorption near the edge was often only half the measured."}, "notes": ["The onsets share the error of HSE06's gap. In our three tests on gaps that end in an empty f level, HSE06 without spin–orbit coupling lay 0 to 1.1 eV above the measured optical gap.", "Coordinates of k are in the reciprocal axes of the conventional cell.", "The remaining notes are on the crystal's structure and ground state.", "Where empty 5f levels set the gap, that in r²SCAN can be far narrower than a hybrid functional's, and we haven't tested it against measurement.", "With spin–orbit coupling a gap in r²SCAN is usually too narrow, so it needn't be nearer the real one than the gap without."], "caution": "Some of these results are doubtful; see the notes after them.", "structure": {"cell": {"a": 5.788, "c": 14.917}, "sites": [["Na", "3a", 0, 0, 0], ["Ca", "3a", 0, 0, 0.2147], ["Ca", "3a", 0, 0, 0.7275], ["Np", "3a", 0, 0, 0.5142], ["O", "9b", 0.0101, 0.7337, 0.5979], ["O", "9b", 0.0546, 0.3472, 0.1117]], "relaxed_in": "r²SCAN", "starting_structure": "a calculated one from the Alexandria database"}, "values": {"refractive_index_at_long_wavelengths": 1.95, "electronic_permittivity": 3.8, "refractive_index_at_589_nm": 2.01, "refractive_index_at_589_nm_by_polarisation": {"across c": 2.02, "along c": 1.99}, "birefringence_at_long_wavelengths": 0.027, "birefringence_at_589_nm": 0.029, "abbe_number": 21, "onset_of_direct_absorption_at_1_per_μm_eV": 3.3, "onset_above_band_gap_eV": 0.02, "onset_of_direct_absorption_at_10_per_μm_eV": 4.34, "direct_absorption_at_589_nm_per_μm": 0, "efficiency_of_an_ideal_solar_cell_0.5_μm_thick_by_direct_absorption_percent": 1.6}, "ground_state": {"method": "r²SCAN", "program": "dft", "energy_above_hull_meV_per_atom": 53, "magnetic_order": "none"}, "notes_on_the_results": {"notes": ["Every transition is moved up by 1.75 eV, which makes the least direct gap 3.29 eV, as in HSE06. That is also its band gap, to within 0.02 eV.", "The transition across r²SCAN's least direct gap, at the zone-boundary point k = (0.5, 0, 0.5), is forbidden or nearly so: its Kane energy 2|p|²/m is under 0.01 eV. No transition at that point up to 3.0 eV higher has a mean Kane energy of 1 eV.", "The polarisations' onsets lie close together: their spread, from where one reaches 1 per μm to where all do, is 0.01 eV.", "Up to 10 eV, the mean ε₂, smoothed by 0.1 eV, has peaks of 5.8 at 4.9 eV, 2.8 at 6.5 eV, 8.3 at 7.4 eV and 6.8 at 8.7 eV.", "The shift exceeds the gap that it corrects, so the strength of the absorption near the edge is uncertain. With an empty 5f shell, the real absorption can begin far under HSE06's gap. UO₃'s begins about 1 eV under it (Wei et al., Chem. Sci. 16, 6744, 2025), and uranyl salts absorb from 2.5 eV (Skrodzki et al., Sci. Rep. 8, 11629, 2018), though our HSE06 gives UO₂F₂ a gap of 5.0 eV. If p, d or f levels of Np form a band edge, spin–orbit coupling mixes them, which can brighten a weak or forbidden transition, though not one that parity forbids. r²SCAN misplaces the f levels of Np, so the transitions from or to them are unreliable.", "Spin–orbit coupling, which is left out, narrows the least direct gap by 0.39 eV, and may move the onsets by as much. A solar cell's efficiency could be far from this one."]}, "run_times": {"this_property": ["HSE06 single point with band energies (10 atoms, 4×4×4 k-mesh, bands at 2 k-points): 20 s on 16 vCPUs (AMD EPYC).", "r²SCAN single point with independent-particle optics, 2 runs (10 atoms, 5×5×5 k-mesh): 21 s (1 k-point for the optics, 37 empty bands) and 6.5 min (54 empty bands, k·p interpolation between the k-points) on 4 vCPUs (Intel Xeon).", "Together these used 33 vCPU-minutes."]}}